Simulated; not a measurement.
{"formula": "CdSiP2", "space_group": "I-42d", "property": "relaxed structure and ground state", "method": {"name": "revPBE+D3", "program": "dft", "in_general": "The crystal is relaxed with density functional theory in a plane-wave PAW code, using revPBE+D3, with spin. That is revPBE, a GGA functional, with the D3(BJ) correction for dispersion forces. DFT starts from a learned potential's guess (PET-MAD or PET-OMat) where that lies near the starting structure, and from the starting structure too where the guess goes far. A few collinear magnetic orders are tried wherever a moment survives, and the relaxation keeps the starting symmetry unless such an order lowers it. All this is at 0 K, for perfectly ordered crystals, without zero-point energy, spin–orbit coupling or a Hubbard U."}, "values": {"volume_Å3_per_atom": 20.51, "density_g_per_cm3": 4.1, "formation_energy_eV_per_atom": -0.174, "band_gap_eV": 1.3, "least_direct_gap_eV": 1.3, "magnetic_order": "none"}, "structure": {"cell": {"a": 5.642, "c": 10.307}, "sites": [["Cd", "4a", 0, 0, 0], ["Si", "4b", 0, 0, 0.5], ["P", "8d", 0.2952, 0.25, 0.125]], "relaxed_in": "revPBE+D3", "starting_structure": "a calculated one from the Open Quantum Materials Database", "before_relaxation": {"space_group": "I-42d", "cell": {"a": 5.714, "c": 10.494}, "sites": [["Cd", "4a", 0, 0, 0], ["Si", "4b", 0, 0, 0.5], ["P", "8d", 0.296, 0.25, 0.125]]}}, "notes_on_the_results": {"notes": ["Relaxed CdSiP₂: space group I-42d, 8 atoms in the primitive cell, 20.51 Å³ per atom, 4.10 g/cm³", "Neighbours: Cd has 4 P at 2.53 Å [CdP₄ tetrahedron, angles 105 to 119°]. Si has 4 P at 2.23 Å [SiP₄ tetrahedron]. P has 2 Si at 2.23 Å (118° apart) and 2 Cd at 2.53 Å. The shortest Cd–Cd distance is 3.82 Å, Cd–Si 3.82 Å and Si–Si 3.82 Å.", "Formation energy: −0.174 eV per atom, from hcp Cd (space group P6_3/mmc), Si (space group Fd-3m) and black P (space group Cmce; measured enthalpies start from red P or else from white P, which lies higher).", "Magnetism: no moments survive from a start with parallel spins.", "Band gap (revPBE+D3): 1.30 eV, direct, at Γ."]}, "run_times": {"this_calculation": ["revPBE+D3 single point, 2 runs (8 atoms): 5 s (245 k-points) and 12 s (75 k-points, spin-polarised) on 4 vCPUs (Intel Xeon).", "revPBE+D3 relaxation (8 atoms, 75 k-points, 5 steps): 14 s on 4 vCPUs (Intel Xeon).", "revPBE+D3 single point with band energies, 2 runs (8 atoms, 75 k-points): 5 s (bands at 3 k-points) and 6 s (bands at 61 k-points) on 4 vCPUs.", "s-dftd3, D3 dispersion energies at several volumes (8 atoms): 1 s on 4 vCPUs (AMD EPYC).", "Together these used 2.9 vCPU-minutes."]}}